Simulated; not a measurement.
{"formula": "Tl3Cr2VSe6", "space_group": "C2/m", "property": "magnetic ground state among collinear orders", "method": {"name": "r²SCAN", "program": "dft", "known_error": "On metals of V to Ni other than oxides and halides in our tests, it told rightly whether a magnet has a net moment or is an antiferromagnet in 82 of 96, made strong magnets' net moments 14% too large on average, and gave moments to 13 of 22 that have no magnetic order. Its competing phases and elements may have used any of our builds. Put on one zero, their energies agreed within 0.13 meV per atom in nine of ten, but about one magnetic run in fifty ended in another state."}, "notes": ["The moments are spins alone, and a site's is that within a sphere whose radius is about 0.4 of its atom's shortest bond.", "A label such as Se1 counts that element's sites, in the structure's order.", "The values with spin–orbit coupling rest on a further run, with no atom moved and the spins started along c. All the others leave it out.", "The polarisation is averaged over about 0.1 eV.", "Moments that are too large can reverse the polarisation's sign, as they do in iron.", "In our tests r²SCAN made most magnetic metals' net moments too large, a few by over half. A weak moment can be several times too large, and even a large one may not be real.", "Without a U, r²SCAN can turn an insulating sulfide or selenide with moments into a metal, as r²SCAN did GaV₄S₈ in our tests, though most such metals had no gap in HSE06 either."], "caution": "Some of these results are doubtful; see the notes after them.", "structure": {"cell": {"a": 6.607, "b": 11.511, "c": 7.778, "beta": 106.58}, "sites": [["Tl", "2a", 0, 0, 0], ["Tl", "4g", 0, 0.3348, 0], ["Cr", "4h", 0, 0.167, 0.5], ["V", "2d", 0, 0.5, 0.5], ["Se", "4i", 0.2238, 0, 0.6794], ["Se", "8j", 0.2287, 0.3313, 0.6818]], "relaxed_in": "r²SCAN", "starting_structure": "a calculated one from the Alexandria database"}, "values": {"magnetic_order": "ferromagnetic", "kind_of_order_is_decided_in_this_method": true, "net_moment_μB_per_formula_unit": 8.13, "magnetisation_T": 0.33, "site_moments_μB": {"Cr": 3.01, "V": 2.06, "Se1": -0.1, "Se2": -0.1}, "spin_polarisation_at_fermi_level_percent": 84, "with_spin_orbit": {"sizes_of_spin_moments_μB": {"Cr": 3.01, "V": 2.07}, "net_spin_moment_μB_per_formula_unit": 8.15}, "without_it_on_the_same_k_points": {"sizes_of_spin_moments_μB": {"Cr": 3.01, "V": 2.04}, "net_spin_moment_μB_per_formula_unit": 8.11}, "list_of_orders": [{"order": "parallel spins", "energy_meV_per_magnetic_atom": 0}, {"order": "spins opposed in none of the Cr–Cr pairs at 3.82 Å, none of the Cr–V pairs at 3.83 Å and all of the Cr–Cr pairs at 7.77 Å", "energy_meV_per_magnetic_atom": 5.6}, {"order": "spins opposed in half of the Cr–Cr pairs at 3.82 Å, 1/3 of the Cr–V pairs at 3.83 Å and none of the Cr–Cr pairs at 7.77 Å", "energy_meV_per_magnetic_atom": 28}, {"order": "spins opposed in all of the Cr–Cr pairs at 3.82 Å, 1/3 of the Cr–V pairs at 3.83 Å and all of the Cr–Cr pairs at 7.77 Å", "energy_meV_per_magnetic_atom": 34}, {"order": "Cr opposed to V (spins opposed in none of the Cr–Cr pairs at 3.82 Å, all of the Cr–V pairs at 3.83 Å and none of the Cr–Cr pairs at 7.77 Å)", "energy_meV_per_magnetic_atom": 52}]}, "ground_state": {"method": "r²SCAN", "program": "dft", "energy_above_hull_meV_per_atom": 19}, "notes_on_the_results": {"notes": ["By their coarse meshes of k-points, the list's energies can be several meV off.", "This is the lowest state found from 13 collinear starts. The list's distances and energies, per Cr or V atom, are from rougher runs with fewer k-points, on the structure relaxed from parallel spins. With the two compared states relaxed and with the full k-points, the best other state lies 5.7 meV per Cr or V atom higher. The list leaves out further states, from +29 up."]}}